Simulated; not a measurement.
{"formula": "CaTh(PO4)2", "space_group": "P-1", "property": "spin–orbit splittings at the band edges", "method": {"name": "r²SCAN with spin–orbit coupling", "program": "dft", "known_error": "In our tests on 11 semiconductors with no atom heavier than tellurium, r²SCAN's split-off energies were typically 5% under the measured ones (in Carrier and Wei, arXiv:cond-mat/0403409), while its gaps are usually too narrow, and its spin splittings have had only one test against measurement (Sakano et al., arXiv:1205.3005)."}, "notes": ["The bands, and so the gap, were made self-consistent with spin–orbit coupling, with no atom moved.", "The crystal has an inversion, which with time reversal keeps every level twofold, so no band's spins are split.", "Coordinates of k are in the reciprocal axes of the conventional cell.", "The remaining notes are on the crystal's structure and ground state.", "The gap in r²SCAN is typically 20 to 30% too narrow, by our tests."], "structure": {"cell": {"a": 6.39, "b": 6.667, "c": 6.939, "alpha": 88.6, "beta": 88.4, "gamma": 76.78}, "sites": [["Ca", "2i", 0.0848, 0.2137, 0.1506], ["Th", "2i", 0.3829, 0.2741, 0.6713], ["P", "2i", 0.12, 0.6978, 0.3388], ["P", "2i", 0.3919, 0.8014, 0.8305], ["O", "2i", 0.0047, 0.6126, 0.1777], ["O", "2i", 0.0556, 0.2392, 0.5035], ["O", "2i", 0.2066, 0.9863, 0.8761], ["O", "2i", 0.2292, 0.8706, 0.2724], ["O", "2i", 0.293, 0.6177, 0.7974], ["O", "2i", 0.3151, 0.5321, 0.4102], ["O", "2i", 0.4344, 0.2487, 0.0162], ["O", "2i", 0.4992, 0.127, 0.354]], "relaxed_in": "r²SCAN", "starting_structure": "a calculated one from the Alexandria database"}, "values": {"r²SCAN_gap_without_the_coupling_eV": 5.34, "r²SCAN_gap_with_the_coupling_eV": 5.3, "valence_top_at": "zone-boundary point k = (0.5, 0, 0.5)", "conduction_bottom_at": "near k = (0.33, −0.25, 0.33)", "valence_spin_splitting_meV": 0, "valence_spin_splitting_coefficient_α_eV_Å": 0, "conduction_spin_splitting_meV": 0, "conduction_spin_splitting_coefficient_α_eV_Å": 0}, "ground_state": {"method": "r²SCAN", "program": "dft", "energy_above_hull_meV_per_atom": 0, "magnetic_order": "none"}, "notes_on_the_results": {"notes": ["Without the coupling, neither edge is a threefold level that lies clear of the other bands, so no split-off energy is given."]}, "run_times": {"this_property": ["r²SCAN+SOC single point with band energies (24 atoms, 36 k-points, with a search for the band edges over many further k-points): 35 s on 16 vCPUs (Intel Xeon)."]}}